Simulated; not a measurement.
{"formula": "Ba3Si2B6O16", "space_group": "P-1", "property": "refractive index and optical absorption", "method": {"name": "r²SCAN by independent particles, moved to HSE06's gap, without excitons, local fields, phonons or spin–orbit coupling", "program": "dft", "known_error": "In our tests on 54 crystals with direct gaps over 1.2 eV, it missed the refractive index measured below the gap by 3% on average, while Abbe numbers were about a quarter too high, and absorption near the edge was often only half the measured."}, "notes": ["The onsets share the error of HSE06's gap. In our tests on 19 crystals other than halides to which it gave over 6 eV, HSE06 missed the measured gap, mostly an edge of absorption, by 0.65 eV on average, and was usually too narrow.", "The remaining notes are on the crystal's structure and ground state.", "The gap in r²SCAN is typically 20 to 30% too narrow, by our tests."], "structure": {"cell": {"a": 5.032, "b": 7.573, "c": 8.547, "alpha": 77.18, "beta": 77.73, "gamma": 87.36}, "sites": [["Ba", "1a", 0, 0, 0], ["Ba", "2i", 0.121, 0.5799, 0.7342], ["Si", "2i", 0.2594, 0.174, 0.5595], ["B", "2i", 0.3162, 0.7597, 0.296], ["B", "2i", 0.4688, 0.3046, 0.9755], ["B", "2i", 0.4784, 0.0914, 0.253], ["O", "2i", 0.028, 0.7263, 0.3884], ["O", "2i", 0.2001, 0.3242, 0.9944], ["O", "2i", 0.2789, 0.9723, 0.6723], ["O", "2i", 0.2847, 0.1785, 0.3665], ["O", "2i", 0.3555, 0.639, 0.1784], ["O", "2i", 0.3648, 0.9451, 0.2051], ["O", "2i", 0.4043, 0.7718, 0.8955], ["O", "2i", 0.4978, 0.7057, 0.415]], "relaxed_in": "r²SCAN", "starting_structure": "a measured one from the Crystallography Open Database"}, "values": {"refractive_index_at_long_wavelengths": 1.68, "electronic_permittivity": 2.82, "refractive_index_at_589_nm": 1.69, "refractive_index_at_589_nm_by_polarisation": {"at 14° from b": 1.68, "at 44° from c": 1.69, "at 32° from a": 1.7}, "birefringence_at_long_wavelengths": 0.024, "birefringence_at_589_nm": 0.025, "abbe_number": 79, "onset_of_direct_absorption_at_1_per_μm_eV": 7.79, "onset_above_band_gap_eV": 0.42, "onset_of_direct_absorption_at_10_per_μm_eV": 8.6, "direct_absorption_at_589_nm_per_μm": 0, "efficiency_of_an_ideal_solar_cell_0.5_μm_thick_by_direct_absorption_percent": 0.0}, "ground_state": {"method": "r²SCAN", "program": "dft", "energy_above_hull_meV_per_atom": 0, "magnetic_order": "none"}, "notes_on_the_results": {"notes": ["Every transition is moved up by 1.13 eV, which makes the least direct gap 7.47 eV, as in HSE06. The band gap in HSE06 is 7.37 eV, and without phonons nothing is absorbed between the two.", "The transition across r²SCAN's least direct gap, at Γ, is weak: its Kane energy 2|p|²/m is 0.29 eV, as a mean over polarisations. The first transition at that point whose mean Kane energy is 1 eV or more lies 1.10 eV higher.", "Direct absorption that is under 1 per μm, but can still matter in a thick piece, begins at the least direct gap of 7.47 eV.", "Some polarisation reaches 1 per μm at 7.62 eV, and at 7.87 eV all of them do, a spread of 0.25 eV.", "Up to 14 eV, the mean ε₂, smoothed, has a peak of 3.1 at 11.2 eV."]}, "run_times": {"this_property": ["HSE06 single point with band energies (27 atoms, 24 k-points, bands at 3 k-points): 1.8 min on 16 vCPUs (AMD EPYC).", "r²SCAN single point with independent-particle optics, 2 runs (27 atoms, 60 k-points): 15 s (1 k-point for the optics, 66 empty bands) and 3.3 min (91 empty bands) on 16 vCPUs (AMD EPYC).", "Together these used 85 vCPU-minutes."]}}